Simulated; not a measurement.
{"formula": "MgWB4", "space_group": "P6/mmm", "property": "plasma frequency and Fermi velocity", "method": {"name": "r²SCAN", "program": "The DFT code and BoltzTraP2 26.3.1", "known_error": "In our tests on 28 metals, its plasma frequencies missed the measured ones by 13% in the median and were mostly too high, most of all in the magnets Fe and FeSn, at 1.7 and 2.6 times the measured."}, "notes": ["BoltzTraP2 interpolated the bands from 672 irreducible k-points. The sums over the Fermi surface are at 300 K, without spin–orbit coupling. The plasma frequency is Drude's, unscreened. All electrons are taken to have one mean free path λ, which isn't calculated. Correlations that make electrons heavier are left out."], "caution": "The crystal's structure or ground state is in some doubt; see the notes after the results.", "values": {"plasma_frequency_eV": 5.2, "rms_fermi_velocity_1e5_m_per_s": 8.42, "resistivity_times_mean_free_path_1e-16_ohm_m2": 15.6, "lowest_plasma_frequency_eV": 3.26, "highest_plasma_frequency_eV": 5.94, "resistivity_times_mean_free_path_along_best_axis_1e-16_ohm_m2": 12.1, "resistivity_times_mean_free_path_along_worst_axis_1e-16_ohm_m2": 37.1}, "structure": {"cell": {"a": 2.994, "c": 6.984}, "sites": [["Mg", "1a", 0, 0, 0], ["W", "1b", 0, 0, 0.5], ["B", "4h", "1/3", "2/3", 0.2575]], "relaxed_in": "r²SCAN", "starting_structure": "a calculated one, made by putting other elements into a structure from the Materials Project or the Crystallography Open Database and relaxing it with the learned potential PET-OMat"}, "ground_state": {"method": "r²SCAN", "program": "dft", "energy_above_hull_meV_per_atom": 46, "magnetic_order": "none"}, "notes_on_the_results": {"notes": ["The plasma frequency is 5.94 eV in the ab plane and 3.26 along c, with a root mean square of 5.20. On their own k-mesh, these sums have 0.13 states per eV and atom at the Fermi level.", "The resistivity times λ is 12.1 × 10⁻¹⁶ Ω m² in the ab plane and 37.1 along c, with a harmonic mean of 15.6.", "The remaining notes are on the crystal's structure and ground state.", "Another structure of this formula, one from OQMD in space group Immm, lies 32 meV per atom below the crystal."]}, "run_times": {"this_property": ["r²SCAN single point with band energies, 4 runs (6 atoms, 1,014 k-points): from 6 s (bands at 120 k-points) to 7 s (bands at 320 k-points) on 4 vCPUs (AMD EPYC), summing to 27 s.", "r²SCAN single point with band energies (6 atoms, 1,014 k-points, bands at 672 k-points): 5 s on 16 vCPUs (AMD EPYC).", "BoltzTraP2, band interpolation and Boltzmann transport, 3 runs (6 atoms, 2 bands): from 8 s (672 irreducible k-points) to 9 s (312 irreducible k-points) on 4 vCPUs (Intel Xeon), summing to 26 s.", "Together these used 4.9 vCPU-minutes."]}}